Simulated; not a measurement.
{"formula": "K3Ba2NpSe6", "space_group": "C2/m", "property": "refractive index and optical absorption", "method": {"name": "r²SCAN+rVV10 by independent particles, moved to HSE06's gap, without excitons, local fields, phonons or spin–orbit coupling", "program": "dft", "known_error": "We have no test on magnets, and in our tests on 54 other crystals with direct gaps over 1.2 eV, it missed the refractive index measured below the gap by 3% on average."}, "notes": ["In a magnet one shift for all transitions is crude, and those within an ion's own shell, which colour many such crystals, are missing. With Np, spin–orbit coupling could lower the edge by anything from almost nothing to about 1.2 eV, and no value from this spectrum is corrected for that. If p, d or f levels of Np form a band edge, spin–orbit coupling mixes them, which can brighten a weak or forbidden transition, though not one that parity forbids, and can shrink the spread between polarisations. r²SCAN+rVV10 misplaces the f levels of Np, so the transitions from or to them are unreliable.", "Spin–orbit coupling, which is left out, splits a partly filled f shell, and may change the gap and this spectrum markedly.", "The onsets share the error of HSE06's gap. We have no test on such magnets, and in our tests on four magnetic dioxides of actinides HSE06 missed the measured gap by 0.3 eV on average.", "The remaining notes are on the crystal's structure and ground state.", "A partly filled 5f shell has several states in r²SCAN, and a calculation can end in one that is up to 0.1 eV per atom above the lowest, with another gap and another ranking of the magnetic orders.", "The ground state's moments on neptunium are the spins alone, without the orbital moments that spin–orbit coupling brings. The real moments on neptunium, and their order, may be quite different, or they may vanish.", "r²SCAN puts the filled 5f levels of neptunium too high and the empty ones too low, so the real gap may be much wider than r²SCAN's.", "With spin–orbit coupling a gap in r²SCAN+rVV10 is usually too narrow, so it needn't be nearer the real one than the gap without.", "r²SCAN+rVV10 can choose the wrong magnetic order, or give one to a crystal that really has none."], "caution": "The crystal's structure or ground state is in some doubt; see the notes after the results.", "values": {"refractive_index_at_long_wavelengths": 2.38, "electronic_permittivity": 5.65, "refractive_index_at_589_nm": 2.2, "refractive_index_at_589_nm_by_polarisation": {"along b": 2.1, "at 46° from a": 2.25, "at 27° from c": 2.28}, "birefringence_at_long_wavelengths": 0.141, "birefringence_at_589_nm": 0.177, "abbe_number": null, "onset_of_direct_absorption_at_1_per_μm_eV": 1.25, "onset_above_band_gap_eV": 0.23, "onset_of_direct_absorption_at_10_per_μm_eV": 1.77, "direct_absorption_at_589_nm_per_μm": 8.3, "efficiency_of_an_ideal_solar_cell_0.5_μm_thick_by_direct_absorption_percent": 25.8}, "structure": {"cell": {"a": 7.847, "b": 13.568, "c": 7.95, "beta": 109.48}, "sites": [["K", "2a", 0, 0, 0], ["K", "4g", 0, 0.3273, 0], ["Ba", "4h", 0, 0.1665, 0.5], ["Np", "2d", 0, 0.5, 0.5], ["Se", "4i", 0.2864, 0, 0.7159], ["Se", "8j", 0.2188, 0.3543, 0.7189]], "relaxed_in": "r²SCAN+rVV10", "starting_structure": "a calculated one from the Alexandria database"}, "ground_state": {"method": "r²SCAN+rVV10", "program": "dft", "energy_above_hull_meV_per_atom": 42, "magnetic_order": "antiferromagnetic"}, "notes_on_the_results": {"notes": ["Every transition is moved up by 0.39 eV, which makes the least direct gap 1.05 eV, as in HSE06. The band gap in HSE06 is 1.03 eV, and without phonons nothing is absorbed between the two.", "The transition across r²SCAN+rVV10's least direct gap is forbidden or nearly so: its Kane energy 2|p|²/m is under 0.01 eV. No transition at that point up to 3.0 eV higher has a mean Kane energy of 1 eV.", "Some polarisation reaches 1 per μm at 1.19 eV, and at 1.52 eV all of them do, a spread of 0.32 eV. The first polarisation lies at 9° from a and the last along b, 90° apart.", "Up to 8 eV, the mean ε₂, smoothed by 0.1 eV, has peaks of 3.1 at 1.9 eV, 4.0 at 3.0 eV, 3.3 at 3.7 eV and 4.5 at 5.3 eV.", "Light of 589 nm lies above the direct gap, so the index there is the real part of a complex one, which we haven't tested and which can change fast with the wavelength. The mean index doesn't rise from 656 nm to 486, where it is 2.48 and 2.42, so it has no Abbe number.", "Sunlight (AM1.5G) offers 46.8 mA/cm² above the band gap of 1.03 eV, of which a film 500 nm thick on a mirror, with no reflection at its front, absorbs 38.4. With only the radiative loss of a perfect absorber with that gap, a film's efficiency would be 25.8%.", "The remaining notes are on the crystal's structure and ground state.", "The ground state's band edges weren't searched for again with spin–orbit coupling, so its gap with that may be too wide."]}, "run_times": {"this_property": ["HSE06 single point with band energies, 2 runs (24 atoms, 12 k-points, bands at 8 k-points, spin-polarised): 22 to 29 min each on 32 vCPUs (AMD EPYC).", "PBEsol+U single point, 6 runs (24 atoms, 4 k-points, spin-polarised): 18 to 48 s each on 4 vCPUs (AMD EPYC), summing to 4.0 min.", "PBEsol+U search for the lowest filling of the orbitals (24 atoms, 4 k-points, spin-polarised, light settings): 35 s on 4 vCPUs (AMD EPYC).", "r²SCAN+rVV10 single point with independent-particle optics, 2 runs (24 atoms, 48 k-points, spin-polarised): 2.1 min (1 k-point for the optics, 84 empty bands) and 58 min (181 empty bands, k·p interpolation between the k-points) on 16 vCPUs (AMD EPYC).", "Together these used 44 vCPU-hours."]}}